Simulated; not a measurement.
{"formula": "Cu3V2O8", "space_group": "P2_1/c", "property": "relaxed structure and formation energy", "method": {"name": "r²SCAN", "program": "dft", "known_error": "On oxides and halides in our tests, it missed measured formation enthalpies by 0.07 eV per atom and volumes by 1% on average. Its competing phases and elements may have used one too. Put on one zero, their energies agreed within 0.13 meV per atom in nine of ten, but about one magnetic run in fifty ended in another state."}, "notes": ["The hull is built from a list of measured and predicted phases of these elements, in the same method. Most of those were relaxed by a learned potential and then loosely by DFT, which in a few left the potential's cell as it was.", "In our tests the cohesive energies of 22 transition metals missed by 0.4 eV per atom on average, and a compound carries its elements' errors in proportion.", "A label such as Cu1 counts that element's sites, in the structure's order.", "The formation energy is relative to fcc Cu, bcc V and O₂ molecules.", "r²SCAN can choose the wrong magnetic order, or give one to a crystal that really has none."], "caution": "Some of these results are doubtful; see the notes after them.", "values": {"formation_energy_eV_per_atom": -1.714, "energy_above_hull_meV_per_atom": 1, "cohesive_energy_eV_per_atom": 5.08, "band_gap_eV": 1.16, "gap_is_direct": true, "least_direct_gap_eV": 1.16, "density_g_per_cm3": 4.68, "volume_Å3_per_atom": 11.48, "magnetic_order": "antiferromagnetic", "kind_of_order_is_decided_in_this_method": true, "net_moment_μB_per_formula_unit": 0.0, "dimensions_of_bonding": 3, "is_polar": false, "nearest_neighbours_Å": {"V–O": 1.67, "Cu–O": 1.9}, "neighbours": {"Cu1": "6 O (2 at 1.90, 2 at 1.95 and 2 at 2.68 Å) [CuO₄ square, angles 85 to 95°]", "Cu2": "5 O (4 at 1.91 to 1.97 and 1 at 2.33 Å) [CuO₅ square pyramid; 1 more O at 2.79 Å]", "V": "4 O at 1.67 to 1.78 Å [VO₄ tetrahedron]", "O1 and O2": "1 V at 1.75 to 1.78 Å and 2 Cu at 1.90 to 1.97 Å", "O3": "1 V at 1.67 Å and 2 Cu at 1.91 and 2.68 Å", "O4": "1 V at 1.70 Å and 2 Cu at 1.91 and 2.33 Å"}, "shortest_distances_of_other_pairs_Å": {"Cu–Cu": 2.84, "Cu–V": 3.26, "V–V": 3.59}, "lowest_mixture_of_other_formulas": [{"formula": "Cu2V2O7", "space_group": "C2/c", "share_of_atoms": 0.846, "formation_energy_eV_per_atom": -1.888, "structure_is_from": "the Materials Project"}, {"formula": "CuO", "space_group": "C2/c", "share_of_atoms": 0.154, "formation_energy_eV_per_atom": -0.771, "structure_is_from": "the Materials Project"}], "energy_above_that_mixture_meV_per_atom": 1}, "measured": ["Measured at an unlisted temperature: a = 6.249 Å, b = 7.994 Å, c = 6.378 Å and β = 111.49° (Shannon and Calvo, Canadian Journal of Chemistry, 1972; COD 9015127). The relaxed volume is 0.6% larger. In the measured cell, the relaxed fractional coordinates put every atom within 0.10 Å of its measured place.", "Measured on V2Cu3O8 (P-1): band gap 2.18 eV (powder, diffuse reflectance).", "Measured on Cu3V2O8 (phase not stated): band gap 2.0 eV (indirect).", "Measured on Cu3V2O8 (phase not stated): band gap 2.28 eV (hydrothermal synthesis with PVP).", "Measured on Cu3(VO4)2 (mcbirneyite, P-1): density 4.5 g/cm³ (calculated from X-ray cell).", "Measured: volume 11.40 Å³/atom (diffraction)."], "structure": {"cell": {"a": 6.226, "b": 7.924, "c": 6.445, "beta": 110.22}, "sites": [["Cu", "2a", 0, 0, 0], ["Cu", "4e", 0.263, 0.2434, 0.3946], ["V", "4e", 0.2543, 0.6168, 0.1466], ["O", "4e", 0.0242, 0.7375, 0.5474], ["O", "4e", 0.2314, 0.0103, 0.8596], ["O", "4e", 0.248, 0.0045, 0.4322], ["O", "4e", 0.4938, 0.224, 0.2636]], "relaxed_in": "r²SCAN", "before_relaxation": {"source": "a measured one from the Crystallography Open Database", "space_group": "P2_1/c", "cell": {"a": 6.249, "b": 7.994, "c": 6.378, "beta": 111.49}, "sites": [["Cu", "2a", 0, 0, 0], ["Cu", "4e", 0.2638, 0.2454, 0.3915], ["V", "4e", 0.251, 0.6185, 0.1418], ["O", "4e", 0.0105, 0.7378, 0.5351], ["O", "4e", 0.2324, 0.0077, 0.8573], ["O", "4e", 0.2482, 0.0024, 0.4273], ["O", "4e", 0.4976, 0.2261, 0.2618]]}}, "notes_on_the_results": {"notes": ["DFT reaches this structure both by itself and after a learned potential has taken the relaxation's first steps. No distortion of lower symmetry was looked for, except any that an order of spins or orbitals brings, so the crystal may be unstable against one.", "Through its 6 O, Cu1 shares edges with 2 Cu, and corners with 2 Cu (Cu–O–Cu 85°) and 6 V. Through its 5 O, Cu2 shares an edge with 1 Cu, and corners with 3 Cu (Cu–O–Cu 85 to 99°) and 5 V. Through its 4 O, V shares corners with 8 Cu.", "Another structure of this formula, a measured one (COD 9011233) in space group P-1, lies 6 meV per atom above the crystal.", "The relaxed crystal is itself among the listed phases, one from the Materials Project, and the Materials Project or the COD lists a sample in its space group.", "The band gap is direct, at the zone-boundary point k = (0, 0.5, 0.5). The conduction bands are as low at a point near k = (0.28, 0.44, −0.47), to within 0.01 eV. Here k is in the reciprocal axes of the conventional cell.", "Without a U, the gap in r²SCAN of a compound with moments on an open d shell can be several times too narrow."]}, "run_times": {"relaxation_and_ground_state": ["The learned potential PET-OMat, first guess at the structure, which DFT may not use (26 atoms): 12 s on 4 vCPUs (AMD EPYC).", "r²SCAN single point, 26 runs (spin-polarised): from 10 s (26 atoms, 45 k-points) to 52 s (26 atoms, 144 k-points) on 16 vCPUs, summing to 9.7 min.", "r²SCAN single point (26 atoms, 60 k-points, light settings): 15 s on 4 vCPUs (AMD EPYC).", "r²SCAN relaxation, 4 runs (26 atoms, spin-polarised): from 17 s to 35 s (both of those: 45 k-points, 5 steps) on 16 vCPUs (AMD EPYC), summing to 1.7 min.", "r²SCAN single point with band energies, 2 runs (26 atoms, 144 k-points, spin-polarised): 38 s (bands at 38 k-points) and 59 s (bands at 143 k-points) on 16 vCPUs (AMD EPYC).", "Together these used 3.5 vCPU-hours."]}}